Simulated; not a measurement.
{"formula": "Ti6Ga2C", "space_group": "P-62m", "property": "magnetic moments under pressure", "method": {"name": "r²SCAN, from cells of slightly less and more volume with the shape and atoms relaxed, at 0 K", "program": "dft", "known_error": "In our tests of r²SCAN on three strongly magnetic metals, the net moment's fall with pressure was within 12% of the measured one in two of them, but three times too small in YFe₂, and in 29 crystals whose d ln m/d ln V was 1 or more, another meta-GGA found no magnetic order in half, and typically differed by a factor of two in the rest."}, "caution": "The crystal's structure or ground state is in some doubt; see the notes after the results.", "structure": {"cell": {"a": 6.937, "c": 3.188}, "sites": [["Ti", "3f", 0.2319, 0, 0], ["Ti", "3g", 0.6109, 0, 0.5], ["Ga", "2c", "1/3", "2/3", 0], ["C", "1b", 0, 0, 0.5]], "relaxed_in": "r²SCAN", "starting_structure": "a calculated one from the Alexandria database"}, "values": {"log_moment_slope_with_log_volume": 10.4, "hydrostatic_bulk_modulus_GPa": 144}, "ground_state": {"method": "r²SCAN", "program": "dft", "energy_above_hull_meV_per_atom": 79, "magnetic_order": "antiferromagnetic", "kind_of_order_is_decided_in_this_method": false}, "notes_on_the_results": {"notes": ["With 2% less and more volume (steps of 0.02 in ln V), and the shape and atoms relaxed, in the same magnetic order, the pressure changes by +3.01 and −2.74 GPa, which is a bulk modulus of 144 GPa. Each 1% of volume changes a by 0.34% and c by 0.32%.", "The integral of the spin density's size, which is 0.21 μB per atom, changes by −21.19% when squeezed and by +20.39% when stretched, so d ln m/d ln V is 10.40.", "The remaining notes are on the crystal's structure and ground state.", "The magnetic order is undecided, since the lowest states are too close to rank with confidence. Only some starts reach its moments, and DFT often gives such a metal moments that the real one lacks, so this one's may not be real."]}, "run_times": {"this_property": ["r²SCAN relaxation in a fixed cell, 7 runs (18 atoms, 336 k-points, spin-polarised): from 67 s (2 steps) to 11 min (3 steps) on 16 vCPUs, summing to 34 min."]}}